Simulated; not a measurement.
{"formula": "PbP2O7", "space_group": "P2_1", "property": "electric field gradients and quadrupole couplings", "method": {"name": "r²SCAN", "program": "dft", "known_error": "In our tests on 74 crystals, 83 quadrupole couplings of various elements lay typically 10% from the measured ones, and within 25% four times in five, though small ones can be far off."}, "notes": ["The gradients are for atoms at rest. Vzz is the tensor's principal value of largest size. A coupling is the size of eQVzz/h, for the isotope's tabulated quadrupole moment Q (Stone, IAEA, INDC(NDS)-0833, 2021). A site's number counts its element's sites in the structure's order.", "Spin–orbit coupling is left out, which can move the gradients at and beside Pb. In our tests it moved some heavy elements' by next to nothing, and Bi's in Bi₂Se₃ by over half.", "We haven't compared a gradient at Pb with measurement, so the known error doesn't cover it.", "The remaining notes are on the crystal's structure and ground state.", "The gap in r²SCAN is typically 20 to 30% too narrow, by our tests."], "structure": {"cell": {"a": 4.979, "b": 8.343, "c": 7.301, "beta": 110.88}, "sites": [["Pb", "2a", 0.0096, 0, 0.2239], ["P", "2a", 0.3905, 0.8166, 0.985], ["P", "2a", 0.3877, 0.7278, 0.5961], ["O", "2a", 0.2191, 0.5737, 0.5892], ["O", "2a", 0.2565, 0.6568, 0.0038], ["O", "2a", 0.2424, 0.9616, 0.0319], ["O", "2a", 0.2919, 0.196, 0.3525], ["O", "2a", 0.2875, 0.3105, 0.8976], ["O", "2a", 0.2822, 0.8226, 0.4077], ["O", "2a", 0.3484, 0.8437, 0.7591]], "relaxed_in": "r²SCAN", "starting_structure": "a calculated one from the Open Quantum Materials Database"}, "values": {"sites": {"Pb": {"Vzz_1e21_V_per_m2": 7.81, "asymmetry": 0.42}, "P1": {"Vzz_1e21_V_per_m2": 4.97, "asymmetry": 0.13}, "P2": {"Vzz_1e21_V_per_m2": 4.66, "asymmetry": 0.15}, "O1": {"Vzz_1e21_V_per_m2": 11.2, "asymmetry": 0.59, "Vzz_axis": "at 22° to its shortest bond (to P)", "isotope": "17O", "quadrupole_coupling_size_MHz": 6.9, "highest_NQR_line_MHz": 1.95}, "O2": {"Vzz_1e21_V_per_m2": 10.5, "asymmetry": 0.58, "Vzz_axis": "at 23° to its shortest bond (to P)", "isotope": "17O", "quadrupole_coupling_size_MHz": 6.51, "highest_NQR_line_MHz": 1.85}, "O3": {"Vzz_1e21_V_per_m2": 11.2, "asymmetry": 0.49, "Vzz_axis": "at 21° to its shortest bond (to P)", "isotope": "17O", "quadrupole_coupling_size_MHz": 6.91, "highest_NQR_line_MHz": 1.99}, "O4": {"Vzz_1e21_V_per_m2": 11.3, "asymmetry": 0.39, "Vzz_axis": "at 20° to its shortest bond (to P)", "isotope": "17O", "quadrupole_coupling_size_MHz": 7.01, "highest_NQR_line_MHz": 2.04}, "O5": {"Vzz_1e21_V_per_m2": 11.2, "asymmetry": 0.48, "Vzz_axis": "at 24° to its shortest bond (to P)", "isotope": "17O", "quadrupole_coupling_size_MHz": 6.92, "highest_NQR_line_MHz": 1.99}, "O6": {"Vzz_1e21_V_per_m2": 12.6, "asymmetry": 0.24, "Vzz_axis": "at 15° to its shortest bond (to P)", "isotope": "17O", "quadrupole_coupling_size_MHz": 7.79, "highest_NQR_line_MHz": 2.31}, "O7": {"Vzz_1e21_V_per_m2": 13.5, "asymmetry": 0.42, "Vzz_axis": "at 23° to its shortest bond (to P)", "isotope": "17O", "quadrupole_coupling_size_MHz": 8.35, "highest_NQR_line_MHz": 2.43}}}, "ground_state": {"method": "r²SCAN", "program": "dft", "energy_above_hull_meV_per_atom": 35, "magnetic_order": "none"}, "notes_on_the_results": {"notes": ["By Löwdin's projections, O4's p orbital along the axis of Vzz holds 1.50 electrons, and the two across it 1.78 each on average; O6's p orbital along the axis of Vzz holds 1.49 electrons, and the two across it 1.80 each on average; O7's p orbital along the axis of Vzz holds 1.48 electrons, and the two across it 1.80 each on average. These counts move charge from anions to cations, so they compare only between sites with like neighbours, and to about 0.03 electron. In our tests such counts followed large changes of a gradient, but not always those of about 10%."]}, "run_times": {"this_property": ["r²SCAN single point with electric field gradients (20 atoms, 144 k-points): 10 s on 16 vCPUs (Intel Xeon).", "r²SCAN single point (20 atoms, 144 k-points): 20 s on 16 vCPUs (Intel Xeon).", "Together these used 8.0 vCPU-minutes."]}}